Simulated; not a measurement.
{"formula": "CaPtIn", "space_group": "Pnma", "property": "phonon spectrum", "method": {"name": "harmonic phonons by finite displacements in r²SCAN", "program": "The DFT code for the forces and phonopy 4.13 for the interpolation, with our own scripts for the force constants and sums", "known_error": "In our tests on crystals that r²SCAN makes metals without moments, the entropy at 298 K was typically 2% from the measured one and at worst 13% too low (13 crystals), the highest optical frequency at Γ, without any longitudinal shift, typically 4% and at worst 14% (14), and the zone's boundary wasn't tested."}, "notes": ["The force constants are from frozen waves at 9 distinct wavevectors, on a superlattice that is at least 17 Å across.", "The electrons are smeared by 0.15 eV, which weakens any anomaly that comes from the Fermi surface.", "The sums over the modes are given whether or not the crystal survives to each temperature, and leave out anharmonicity, thermal expansion and the electrons' part.", "The k-points can move a metal's low modes far: in our tests a denser mesh raised one by half in one metal, and made a large imaginary one real in another.", "An instability that the Fermi surface causes between the calculated wavevectors could be missed, as could a weak one to a uniform strain.", "The Debye temperature is that of a Debye spectrum with the same mean frequency, and can lie far from the usual one, which rests on the sound waves.", "The dispersion's lines are in the reciprocal axes of the conventional cell, and run from Γ up to the wave that doubles the primitive cell. A point with * is interpolated, which is least sure for the lowest branches, and can make a real mode imaginary.", "Wavevectors q are in the reciprocal axes of the conventional cell.", "The values leave out spin–orbit coupling."], "structure": {"cell": {"a": 7.289, "b": 4.398, "c": 8.379}, "sites": [["Ca", "4c", 0.0305, 0.25, 0.1773], ["Pt", "4c", 0.2688, 0.25, 0.8768], ["In", "4c", 0.1484, 0.25, 0.565]], "relaxed_in": "r²SCAN", "starting_structure": "a measured one from the Crystallography Open Database"}, "values": {"has_imaginary_modes": false, "highest_frequency_cm-1": 203, "optical_frequencies_at_gamma_cm-1": [54, 61, 64, 64, 69, 74, 88, 92, 102, 110, 111, 112, 120, 120, 121, 122, 126, 128, 129, 138, 146, 146, 152, 154, 159, 171, 174, 177, 177, 189, 191, 192, 199], "frequencies_at_zone_boundary_cm-1": {"q = (0, 0, 1/2)": [34, 34, 43, 43, 68, 68, 69, 69, 73, 73, 87, 87, 111, 111, 114, 114, 120, 120, 130, 130, 136, 136, 140, 140, 148, 148, 157, 157, 165, 165, 174, 174, 191, 191, 201, 201], "q = (1/2, 0, 0)": [37, 37, 42, 42, 61, 61, 69, 69, 74, 74, 94, 94, 109, 109, 120, 120, 121, 121, 121, 121, 128, 128, 138, 138, 156, 156, 162, 162, 175, 175, 175, 175, 185, 185, 195, 195], "q = (1/2, 0, 1/2)": [47, 47, 53, 53, 58, 58, 62, 62, 79, 79, 83, 83, 109, 109, 118, 118, 121, 121, 126, 126, 132, 132, 138, 138, 160, 160, 161, 161, 167, 167, 173, 173, 183, 183, 201, 201], "q = (0, 1/2, 1/2)": [56, 56, 57, 57, 66, 66, 69, 69, 87, 87, 94, 94, 100, 100, 105, 105, 111, 111, 127, 127, 132, 132, 136, 136, 148, 148, 164, 164, 174, 174, 182, 182, 188, 188, 197, 197], "q = (1/2, 1/2, 1/2)": [56, 56, 56, 56, 64, 64, 64, 64, 91, 91, 91, 91, 102, 102, 102, 102, 118, 118, 118, 118, 135, 135, 135, 135, 164, 164, 164, 164, 174, 174, 174, 174, 191, 191, 191, 191], "q = (0, 1/2, 0)": [58, 58, 58, 58, 70, 70, 70, 70, 82, 82, 84, 84, 104, 104, 109, 109, 113, 113, 124, 124, 138, 138, 140, 140, 150, 150, 158, 158, 162, 162, 185, 185, 196, 196, 199, 199], "q = (1/2, 1/2, 0)": [60, 60, 60, 60, 64, 64, 64, 64, 87, 87, 87, 87, 100, 100, 100, 100, 119, 119, 119, 119, 144, 144, 144, 144, 152, 152, 152, 152, 175, 175, 175, 175, 196, 196, 196, 196]}, "dispersion_cm-1": {"(ζ, 0, 0)": {"ζ = 0": [0, 0, 0, 54, 61, 64, 64, 69, 74, 88, 92, 102, 110, 111, 112, 120, 120, 121, 122, 126, 128, 129, 138, 146, 146, 152, 154, 159, 171, 173, 177, 177, 189, 191, 192, 199], "ζ = 1/4*": [20, 22, 38, 49, 57, 62, 66, 70, 72, 84, 92, 99, 108, 113, 115, 119, 122, 122, 123, 123, 124, 132, 134, 145, 150, 151, 159, 162, 171, 173, 177, 180, 187, 188, 192, 198], "ζ = 1/2": [37, 37, 42, 42, 61, 61, 69, 69, 74, 74, 94, 94, 109, 109, 120, 120, 121, 121, 121, 121, 128, 128, 138, 138, 156, 156, 162, 162, 175, 175, 175, 175, 185, 185, 195, 195]}, "(0, ζ, 0)": {"ζ = 0": [0, 0, 0, 54, 61, 64, 64, 69, 74, 88, 92, 102, 110, 111, 112, 120, 120, 121, 122, 126, 128, 129, 138, 146, 146, 152, 154, 159, 171, 173, 177, 177, 189, 191, 192, 199], "ζ = 1/4*": [33, 41, 55, 60, 61, 62, 67, 72, 76, 82, 87, 98, 106, 108, 108, 108, 118, 119, 126, 130, 131, 131, 139, 139, 149, 157, 160, 160, 161, 163, 182, 189, 191, 193, 195, 196], "ζ = 1/2": [58, 58, 58, 58, 70, 70, 70, 70, 82, 82, 84, 84, 104, 104, 109, 109, 113, 113, 124, 124, 138, 138, 140, 140, 150, 150, 158, 158, 162, 162, 185, 185, 196, 196, 199, 199]}, "(0, 0, ζ)": {"ζ = 0": [0, 0, 0, 54, 61, 64, 64, 69, 74, 88, 92, 102, 110, 111, 112, 120, 120, 121, 122, 126, 128, 129, 138, 146, 146, 152, 154, 159, 171, 173, 177, 177, 189, 191, 192, 199], "ζ = 1/4*": [18, 23, 38, 49, 58, 61, 65, 72, 78, 84, 88, 96, 110, 112, 113, 116, 119, 120, 127, 129, 131, 134, 135, 146, 150, 150, 151, 160, 168, 171, 172, 176, 190, 191, 196, 201], "ζ = 1/2": [34, 34, 43, 43, 68, 68, 69, 69, 73, 73, 87, 87, 111, 111, 114, 114, 120, 120, 130, 130, 136, 136, 140, 140, 148, 148, 157, 157, 165, 165, 174, 174, 191, 191, 201, 201]}}, "density_of_states": {"bin_width_cm-1": 20, "percent_of_modes": [0, 2, 10, 12, 10, 14, 16, 10, 11, 13, 1]}, "mean_frequency_cm-1": 121, "mean_frequency_by_element_cm-1": {"Ca": 162, "Pt": 83, "In": 118}, "debye_temperature_of_the_mean_frequency_K": 232, "widest_gap_cm-1": 0, "zero_point_energy_meV_per_atom": 22.5, "vibrational_free_energy_meV_per_atom": {"50 K": 21, "100 K": 16, "200 K": -10, "298 K": -47, "600 K": -206, "1000 K": -476}, "vibrational_entropy_J_per_K_mol_atoms": {"50 K": 6.1, "100 K": 16.7, "200 K": 31.6, "298 K": 41.1, "600 K": 58.3, "1000 K": 70.9}, "isochoric_heat_capacity_J_per_K_mol_atoms": {"50 K": 10.9, "100 K": 19.2, "200 K": 23.2, "298 K": 24.2, "600 K": 24.7, "1000 K": 24.9}, "isochoric_specific_heat_at_298_K_J_per_g_K": 0.207, "mean_on_site_force_constant_N_per_m": {"Ca": 64, "Pt": 90, "In": 105}, "rms_displacement_along_one_axis_at_298_K_Å": {"Ca": 0.102, "Pt": 0.095, "In": 0.092}, "rms_displacement_along_one_axis_at_0_K_Å": {"Ca": 0.053, "Pt": 0.035, "In": 0.038}, "rms_displacement_by_axis_at_298_K_Å": {"Ca": {"a": 0.1, "b": 0.105, "c": 0.101}, "Pt": {"a": 0.096, "b": 0.096, "c": 0.093}, "In": {"a": 0.096, "b": 0.093, "c": 0.088}}}, "ground_state": {"method": "r²SCAN", "program": "dft", "energy_above_hull_meV_per_atom": 0, "magnetic_order": "none"}, "notes_on_the_results": {"notes": ["The zone's boundary is listed only where a wave doubles the cell. The softest mode there has 59% of its kinetic energy on Pt and 32% on In, and moves the atoms mostly along a.", "The spectrum has no gap wider than 6 cm⁻¹."]}, "run_times": {"this_property": ["r²SCAN single point, 69 runs: from 16 s (12 atoms, 432 k-points) to 6.1 min (48 atoms, 108 k-points) on 16 vCPUs, summing to 2.5 h.", "phonopy, phonon spectrum and thermal properties from given force constants (12 atoms): 2 s on 4 vCPUs (AMD EPYC).", "phonopy, phonon density of states from given force constants (12 atoms): 2 s on 4 vCPUs (AMD EPYC).", "phonopy, phonon dispersion from given force constants (12 atoms): 1 s on 4 vCPUs (AMD EPYC).", "Together these used 41 vCPU-hours."]}}